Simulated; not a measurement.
{"formula": "La2Rh4PtAs3", "space_group": "P-4m2", "property": "optical response and colour of a metal", "method": {"name": "r²SCAN", "program": "dft", "known_error": "In our tests on 21 metals, its reflectance near 633 nm missed the measured one by 4 percentage points in the median, but by 19 to 28 in copper, TiN and AuAl₂, and in an earlier test by 38 in VN."}, "notes": ["The spectrum is that of independent particles, without local fields or spin–orbit coupling. The free electrons' damping isn't calculated, but taken as 0.1 eV. The transitions between bands are smeared by 0.1 eV, and their lifetimes, which would smooth peaks and dips, are left out.", "A reflectance is a flat surface's at normal incidence, and the colour is that of its mirror reflection in daylight. They and ε are means over polarisations. The film is free-standing and has that mean ε, and the sunlight is AM1.5G. The sphere is far smaller than the wavelength, and a value for a range is a mean over photon energy.", "r²SCAN misplaces the f levels of La, so the transitions from or to them are unreliable.", "The lowest plasmon is taken as the first energy at which ε₁ rises through zero with an ε₂ under 2, or under 5 if that zero is sharp. The strongest peak of energy loss can lie far higher. Over 8 eV ε₁ often grazes zero, so the plasmon can be many eV wide, and another zero could have counted. Its energy hasn't been tested against measurement."], "structure": {"cell": {"a": 4.085, "c": 11.152}, "sites": [["La", "2g", 0, 0.5, 0.2676], ["Rh", "1a", 0, 0, 0], ["Rh", "1b", 0.5, 0.5, 0], ["Rh", "2g", 0, 0.5, 0.6643], ["Pt", "1c", 0.5, 0.5, 0.5], ["As", "1d", 0, 0, 0.5], ["As", "2g", 0, 0.5, 0.8756]], "relaxed_in": "r²SCAN", "starting_structure": "a calculated one from the Alexandria database"}, "values": {"unscreened_plasma_energy_of_free_electrons_eV": 3.4, "least_unscreened_plasma_energy_over_polarisations_eV": 2.62, "polarisation_of_plasmon_and_onset": "across c", "lowest_plasmon_eV": 14.14, "interband_onset_eV": null, "reflectance_percent": {"450 nm": 44, "550 nm": 50, "633 nm": 53, "650 nm": 52}, "permittivity_at_633_nm": {"ε1": 0.47, "ε2": 19}, "interband_ε2": {"0.5 eV": 66, "0.75 eV": 47, "1 eV": 30, "1.25 eV": 30, "1.5 eV": 23, "2 eV": 19, "3 eV": 12, "5 eV": 9.1}, "colour_CIELAB": {"L*": 76, "a*": 0, "b*": 6, "C*": 6}, "sunlight_absorbed_by_an_opaque_piece_percent": 45, "daylight_through_a_10_nm_film_percent": 27, "width_of_hyperbolic_range_eV": 0.0, "absorption_of_a_small_sphere_in_water_um2_per_um3": {"400 to 700 nm": 16, "700 to 1350 nm": 5.6}, "mean_interband_ε2_from_800_to_2500_nm": 37}, "ground_state": {"method": "r²SCAN", "program": "dft", "energy_above_hull_meV_per_atom": 103, "magnetic_order": "none"}, "notes_on_the_results": {"notes": ["The free electrons' plasma energy is 3.40 eV (3.7 across c and 2.6 along c). The plasmon is given for light polarised across c, where the crystal conducts best. That polarisation's ε₁ first rises through zero at 1.03 eV, but with an ε₂ of 31 that is too damped to count as a plasmon. The lowest zero that is sharp, or has little loss, is the plasmon at 14.14 eV.", "For light polarised across c, the ε₂ of the transitions between bands is already over 1 at 0.3 eV, the lowest energy that is looked at, so no onset is given. A clear window, in which it stays under 1 just above the plasmon, is looked for only where the plasmon lies under 5 eV.", "At 633 nm, by axis, ε is −0.52 + 20i across c and 2.5 + 17i along c. Depending on the polarisation, it reflects 54% across c and 49% along c, a contrast of 5 points.", "The absorption of a small sphere of it in water has no strong, clear peak between 0.5 and 5 eV, but rises to 53 μm² per μm³ by 5 eV. The sphere's plasmon needs ε₁ near −3.5 and a small ε₂.", "From 5.03 eV to 5.81 eV, ε₁ is negative for one polarisation and positive for another, and that is the widest of several such stretches. But to count as hyperbolic it has to be larger in size than ε₂ in both, and no such range is 0.05 eV wide. Within that stretch it comes nearest at 5.63 eV, where ε is −1.3 + 8.0i across c and 1.5 + 9.2i along c."]}, "run_times": {"this_property": ["r²SCAN single point with independent-particle optics (10 atoms, 324 k-points, 162-point k-mesh for the optics, 183 bands, k·p interpolation between the k-points): 2.9 min on 4 vCPUs (Intel Xeon)."]}}